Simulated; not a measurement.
{"formula": "SbAs", "space_group": "R3m", "property": "relaxed structure and ground state", "method": {"name": "r²SCAN0", "program": "dft", "in_general": "The crystal is relaxed with density functional theory in a plane-wave PAW code, using r²SCAN0, a hybrid of r²SCAN with a quarter of exact exchange, with spin. DFT starts from a learned potential's guess (PET-MAD or PET-OMat) where that lies near the starting structure, and from the starting structure too where the guess goes far. A few collinear magnetic orders are tried wherever a moment survives, and the relaxation keeps the starting symmetry unless such an order lowers it. All this is at 0 K, for perfectly ordered crystals, without zero-point energy, spin–orbit coupling, a Hubbard U or long-range dispersion forces. Here r²SCAN relaxes each crystal first and searches its magnetic orders. r²SCAN0 then relaxes it again on a coarser k-mesh, and its energy is corrected to the usual mesh by the change that r²SCAN shows between the two. In HSE06, where we tested it, that leaves an error of about 2 meV per atom in an insulator, and up to 20 in a metal. Where both functionals give a crystal no moments and a gap of over 0.15 eV, and r²SCAN shows that the coarser mesh displaces its structure, that is corrected in the same way.", "caveats": ["SbAs is usually described with Sb and As sharing the one site of arsenic's structure. This is an ordered model of it, in R3m."]}, "notes": ["r²SCAN0 began from r²SCAN's result, and ran on a coarser k-mesh. Its energy is corrected to the usual mesh by the change that r²SCAN shows between the two, which in a metal leaves it uncertain by 5 to 20 meV per atom."], "values": {"volume_Å3_per_atom": 26.81, "density_g_per_cm3": 6.09, "formation_energy_eV_per_atom": 0.021, "magnetic_order": "none"}, "structure": {"cell": {"a": 4.002, "c": 11.599}, "sites": [["Sb", "3a", 0, 0, 0.232], ["As", "3a", 0, 0, 0.7798]], "relaxed_in": "r²SCAN0", "starting_structure": "a guess, made by ordering Sb and As on the sites of arsenic's structure, in the cell of an entry of the Crystallography Open Database", "before_relaxation": {"space_group": "R3m", "cell": {"a": 4.025, "c": 10.837}, "sites": [["Sb", "3a", 0, 0, 0.232], ["As", "3a", 0, 0, 0.768]]}}, "notes_on_the_results": {"notes": ["Relaxed SbAs: space group R3m, 2 atoms in the primitive cell, 26.81 Å³ per atom, 6.09 g/cm³", "Neighbours: Sb has 6 As (3 at 2.69 and 3 at 3.39 Å) [SbAs₃ trigonal pyramid]. As has 6 Sb (3 at 2.69 and 3 at 3.39 Å).", "The strongest bonds, judged by their lengths, form layers, and the shortest contact between those is Sb–As at 3.39 Å.", "Formation energy: 0.021 eV per atom, from rhombohedral Sb (space group R-3m) and grey As (space group R-3m).", "Magnetism: no moments.", "r²SCAN had relaxed the crystal to 26.72 Å³ per atom.", "Band gap (r²SCAN0): not settled. The run ends with no gap, but an unscreened hybrid keeps a slight overlap of bands that its start had, so a gap of a few tenths of an eV isn't ruled out."]}, "run_times": {"this_calculation": ["The learned potential PET-MAD, first guess at the structure, which DFT may not use (2 atoms): 29 s on 4 vCPUs (AMD EPYC).", "r²SCAN single point, 5 runs (2 atoms): from 3 s (6×6×6 k-mesh, light settings) to 14 s (17×17×17 k-mesh) on 4 vCPUs (AMD EPYC), summing to 31 s.", "r²SCAN relaxation, 2 runs (2 atoms, 7 steps): 11 s (7×7×7 k-mesh) and 14 s (9×9×9 k-mesh) on 4 vCPUs (AMD EPYC).", "r²SCAN relaxation (2 atoms, 16×16×16 k-mesh, 5 steps): 7 s on 16 vCPUs (AMD EPYC).", "r²SCAN0 relaxation (2 atoms, 800 k-points, 8 steps): 4.9 min on 16 vCPUs (AMD EPYC).", "Together these used 86 vCPU-minutes."]}}